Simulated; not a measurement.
{"formula": "MoSeBr", "space_group": "F-43m", "property": "spin–orbit splittings at the band edges", "method": {"name": "r²SCAN with spin–orbit coupling", "program": "dft", "known_error": "In our tests on 11 semiconductors with no atom heavier than tellurium, r²SCAN's split-off energies were typically 5% under the measured ones (in Carrier and Wei, arXiv:cond-mat/0403409), while its gaps are usually too narrow, and its spin splittings have had only one test against measurement (Sakano et al., arXiv:1205.3005)."}, "notes": ["The bands, and so the gap, were made self-consistent with spin–orbit coupling, with no atom moved.", "Coordinates of k are in the reciprocal axes of the conventional cell."], "values": {"r²SCAN_gap_without_the_coupling_eV": 1.02, "r²SCAN_gap_with_the_coupling_eV": 0.95, "valence_top_at": "near k = (0.67, 0.67, 0)", "conduction_bottom_at": "X", "valence_spin_splitting_meV": 110, "conduction_spin_splitting_meV": 0, "conduction_spin_splitting_coefficient_α_eV_Å": "under 0.05"}, "structure": {"cell": {"a": 10.239}, "sites": [["Mo", "16e", 0.0979, 0.0979, 0.0979], ["Se", "16e", 0.8642, 0.8642, 0.8642], ["Br", "16e", 0.3695, 0.3695, 0.3695]], "relaxed_in": "r²SCAN", "starting_structure": "a calculated one from the Alexandria database"}, "ground_state": {"method": "r²SCAN", "program": "dft", "energy_above_hull_meV_per_atom": 30, "magnetic_order": "none"}, "notes_on_the_results": {"notes": ["Without the coupling, neither edge is a threefold level that lies clear of the other bands, so no split-off energy is given.", "Spins at the valence edge: the band's two branches lie 115 meV apart. The edge is a valley away from the k-points at which time reversal makes them meet, so it has no linear coefficient. Of such points the band comes nearest to the edge at X, 13 meV lower, near which its branches part by 2αk, with α of 0.16 eV Å across [1 0 0] and next to nothing along it.", "Spins at the conduction edge: the band's two branches lie within 1 meV of each other. Near X they have no splitting that is linear in k, or one with a coefficient under 0.05 eV Å.", "The remaining notes are on the crystal's structure and ground state.", "At its size, the gap in r²SCAN is typically 20 to 40% too narrow, by our tests, and can be under half the real one."]}, "run_times": {"this_property": ["r²SCAN+SOC single point with band energies (12 atoms, 4×4×4 k-mesh, with a search for the band edges over many further k-points): 46 s on 16 vCPUs (Intel Xeon)."]}}